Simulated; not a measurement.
{"formula": "CaGa3", "space_group": "P6_3/mmc", "property": "orbital make-up of the electronic states", "method": {"name": "r²SCAN, with Löwdin's projections of the states", "program": "our DFT code", "known_error": "In our tests on 61 crystals, our DFT code and VASP agreed within 0.05 eV on a centre and 1 point on a share nine times in ten, but another choice of orbitals often changes a share by 10 to 60% of itself, and typically moves a centre by 0.1 eV, or by 0.3 for an early metal's d and 0.7 for a metal's p."}, "notes": ["Our DFT code projects the states on free atoms' orbitals, made orthogonal by Löwdin's method, and our own script averages over energy, so counts and shares are approximate.", "A shell's centre is the mean energy of the middle 80% of its filled states, over all its element's atoms, and its marks are the means around their 10% and 90% points. Its count includes its share of the bonds, so a formally empty shell has one too.", "Energies are from the Fermi level, and states are counted down to −17 eV. A shell may have gaps between its marks, so its centre is a mean and needn't be a level. Weight in a distant band can pull a mark far out, and the centre too.", "Densities of states are of both spins, and are converged to about 5%, except beside narrow peaks and in dips. Those at the Fermi level are averaged over about 0.1 eV, so beside a steep edge they take in its tail.", "The rest of the states lies in shells that aren't named, such as most elements' outer s, or in no orbital, as between the atoms. Most metals' empty p shells aren't projected on, so their neighbours' counts and shares take in part of that weight.", "The empty d shell of Ca is projected on for the shares, and not for the counts.", "The d shell of Ca is wide enough to take in part of the neighbours' states, so its weight at the Fermi level can be too high."], "structure": {"cell": {"a": 6.552, "c": 4.435}, "sites": [["Ca", "2c", "1/3", "2/3", 0.25], ["Ga", "6h", 0.8577, 0.7154, 0.25]], "relaxed_in": "r²SCAN", "starting_structure": "a calculated one from the Alexandria database"}, "values": {"filled_shells": {"Ga 4s": {"electrons_per_atom": 1.2, "centre_eV": -5.54, "lower_mark_eV": -9.7, "upper_mark_eV": -1.4}, "Ga 4p": {"electrons_per_atom": 2.2, "centre_eV": -3.08, "lower_mark_eV": -8.1, "upper_mark_eV": -0.4}}, "states_at_the_fermi_level_per_eV_per_atom": 0.51, "mean_states_per_eV_per_atom_in_ranges_from_the_fermi_level": {"−1.5 to 0 eV": 0.45, "−0.3 to 0 eV": 0.52, "0 to 0.3 eV": 0.41, "0 to 1.5 eV": 0.3}, "shares_at_the_fermi_level_percent": {"Ga 4p": 65, "Ca 3d": 24, "Ga 4s": 8, "the rest": 3}, "states_at_the_fermi_level_per_eV_per_atom_of_its_element": {"Ca 3d": 0.5, "Ga 4s": 0.055, "Ga 4p": 0.45}}, "ground_state": {"method": "r²SCAN", "program": "our DFT code", "energy_above_hull_meV_per_atom": 110, "magnetic_order": "none"}, "notes_on_the_results": {"notes": ["Within 1.5 eV of the Fermi level the density of states, per eV and atom and averaged over about 0.1 eV, is highest (0.55) at −0.10 eV. It stays above half of that from −2.98 to +0.33 eV, which reaches beyond those 1.5 eV. Within 1.5 eV of the Fermi level it is lowest (0.22) at +0.50 eV."]}, "run_times": {"this_property": ["Our DFT code, r²SCAN single point with density of states, 2 runs (8 atoms, 288 k-points, 2,160-point k-mesh for the density of states): 33 to 34 s each on 4 vCPUs (AMD EPYC).", "Of these, the runs added for the analysis of the shells (methods run: r²SCAN) used 2.2 vCPU-minutes.", "Of these, the runs added for the analysis of the Fermi level (methods run: r²SCAN) used 2.3 vCPU-minutes.", "A calculation may also rest on runs that weren't added for it."]}}